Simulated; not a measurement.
{"formula": "Sr3Ga3Al2", "space_group": "Cmcm", "property": "Bader charges", "method": {"name": "r²SCAN, with Bader's analysis of the density", "program": "our DFT code", "known_error": "In our tests on over 100 crystals, our DFT code's and VASP's mean charges of an element differed by 0.01 e in the median, and by about 0.3 e at most, in perchlorates, where our DFT code's match a calculation with all the electrons."}, "notes": ["Sites are numbered by element in the order of the structure's list, and are given only where an element's atoms differ by 0.05 e or more.", "A Bader charge is not an oxidation state: in a salt it's usually smaller, and in an alloy it also counts how the atoms share the space.", "Our own script averages the atoms' charges, and gives any maximum of the density on a bond between two like atoms of a non-metal or metalloid to those atoms.", "Electrons between the atoms, as in an electride, count as an atom's unless the density has a maximum there."], "structure": {"cell": {"a": 4.648, "b": 11.392, "c": 15.54}, "sites": [["Sr", "4c", 0, 0.1227, 0.25], ["Sr", "8f", 0, 0.4128, 0.1093], ["Ga", "4c", 0, 0.8213, 0.25], ["Ga", "8f", 0, 0.1166, 0.0331], ["Al", "8f", 0, 0.2896, 0.593]], "relaxed_in": "r²SCAN", "starting_structure": "a calculated one from the Alexandria database"}, "values": {"mean_charges_e": {"Sr": 1.28, "Ga": -1.4, "Al": 0.17}, "charges_of_unlike_sites_e": {"Ga1": -1.66, "Ga2": -1.27}, "mean_basin_volumes_Å3": {"Sr": 21.0, "Ga": 33.1, "Al": 21.7}}, "ground_state": {"method": "r²SCAN", "program": "our DFT code", "energy_above_hull_meV_per_atom": 16, "magnetic_order": "none"}, "run_times": {"this_property": ["Our DFT code, r²SCAN single point with Bader charges (16 atoms, 288 k-points): 22 s on 16 vCPUs (AMD EPYC)."]}}